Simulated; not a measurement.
{"formula": "K2ReBr6", "space_group": "Fm-3m", "property": "relaxed structure and formation energy", "method": {"name": "r²SCAN+rVV10", "program": "our DFT code", "known_error": "On compounds with a large volume per atom in our tests, it missed measured formation enthalpies by 0.06 eV per atom and volumes by 1.7% on average. Its competing phases and elements may have used one too. Put on one zero, their energies agreed within 0.13 meV per atom in nine of ten, but about one magnetic run in fifty ended in another state."}, "notes": ["A learned potential took the relaxation's first steps, and DFT finished it. No distortion of lower symmetry was looked for, except any that an order of spins or orbitals brings, so the crystal may be unstable against one.", "The values with spin–orbit coupling rest on a further run, with no atom moved and the spins started along c. All the others leave it out. In our tests on six compounds, our DFT code and VASP differed by 0.01 eV per atom on average in the coupling's effect on the formation energy.", "The hull is built from a list of measured and predicted phases of these elements, in the same method. Most of those were relaxed by a learned potential and then loosely by DFT, which in a few left the potential's cell as it was.", "In our tests the cohesive energies of 22 transition metals missed by 0.4 eV per atom on average, and a compound carries its elements' errors in proportion.", "The formation energy is relative to bcc K, hcp Re and solid Br₂.", "Its gap is called direct or indirect in the zone of the magnetic cell, which is twice as large as the crystal's primitive cell and folds its bands.", "Without a U, the gap in r²SCAN+rVV10 of a compound with moments on an open d shell can be several times too narrow.", "The magnetic orders were compared without spin–orbit coupling, which is strong on Re, and can change which is lowest.", "r²SCAN+rVV10 can choose the wrong magnetic order, or give one to a crystal that really has none."], "structure": {"cell": {"a": 10.303}, "sites": [["K", "8c", 0.25, 0.25, 0.25], ["Re", "4a", 0, 0, 0], ["Br", "24e", 0.2439, 0, 0]], "relaxed_in": "r²SCAN+rVV10", "before_relaxation": {"source": "a measured one from the Crystallography Open Database", "space_group": "Fm-3m", "cell": {"a": 10.445}, "sites": [["K", "8c", 0.25, 0.25, 0.25], ["Re", "4a", 0, 0, 0], ["Br", "24e", 0.239, 0, 0]]}}, "values": {"formation_energy_eV_per_atom": -1.174, "energy_above_hull_meV_per_atom": 0, "cohesive_energy_eV_per_atom": 3.26, "band_gap_eV": 1.54, "gap_is_direct": false, "least_direct_gap_eV": 1.81, "density_g_per_cm3": 4.52, "volume_Å3_per_atom": 30.38, "magnetic_order": "antiferromagnetic", "kind_of_order_is_decided_in_this_method": true, "net_moment_μB_per_formula_unit": 0.0, "formation_energy_with_spin_orbit_eV_per_atom": -1.164, "band_gap_with_spin_orbit_eV": 1.53, "dimensions_of_bonding": 3, "is_polar": false, "nearest_neighbours_Å": {"Re–Br": 2.51, "K–Br": 3.64}, "neighbours": {"K": "12 Br at 3.64 Å [KBr₁₂ cuboctahedron]", "Re": "6 Br at 2.51 Å [ReBr₆ octahedron]", "Br": "1 Re at 2.51 Å and 4 K at 3.64 Å"}, "lowest_mixture_of_other_formulas": [{"formula": "KReBr6", "space_group": "C2/c", "share_of_atoms": 0.444, "formation_energy_eV_per_atom": -0.779, "structure_is_from": "Alexandria"}, {"formula": "KBr", "space_group": "Fm-3m", "share_of_atoms": 0.296, "formation_energy_eV_per_atom": -1.979, "structure_is_from": "the Materials Project"}, {"formula": "KRe3Br10", "space_group": "C2/m", "share_of_atoms": 0.259, "formation_energy_eV_per_atom": -0.664, "structure_is_by_analogy": true}], "energy_above_that_mixture_meV_per_atom": -69}, "measured": ["Measured at an unlisted temperature: a = 10.445 Å (Templeton and Dauben, Journal of the American Chemical Society 73, 4492, 1951; COD 4124686). The relaxed volume is 4.0% smaller. In the measured cell, the relaxed fractional coordinates put every atom within 0.06 Å of its measured place.", "The measured enthalpy of formation is −1.193 eV per atom, from thermochemical studies, taken here to be of the form with space group Fm-3m (Cartwright, thesis, 1975). Measured enthalpies take bromine as liquid, and the calculation as solid.", "A measured enthalpy of formation is usually for about 298 K, and from the elements in their standard states. It includes zero-point motion and the heat that the compound and its elements take up from 0 K, which a calculated formation energy leaves out.", "Measured: density 4.4 g/cm³ (J1_1 type, X-ray density).", "Measured: formation enthalpy -1036 kJ/mol (single crystal, 298 K).", "Measured: formation enthalpy -1036 kJ/mol, or -1.193 eV/atom (solution thermochemistry).", "Measured: volume 31.65 Å³/atom (diffraction)."], "notes_on_the_results": {"notes": ["Another structure of this formula, one from OQMD in space group C2/m, lies 3 meV per atom below the crystal, which counts as a tie, and has nearly the same volume.", "The relaxed crystal is itself among the listed phases, one from the Materials Project, and the Materials Project or the COD lists a sample in its space group."]}, "run_times": {"relaxation_and_ground_state": ["Our DFT code, r²SCAN+rVV10 single point, 9 runs: from 6 s (9 atoms, 4×4×4 k-mesh, light settings) to 17 s (18 atoms, 32 k-points, spin-polarised, light settings) on 4 vCPUs (AMD EPYC), summing to 1.8 min.", "Our DFT code, r²SCAN+rVV10 single point (18 atoms, 108 k-points, spin-polarised): 10 s on 16 vCPUs (Intel Xeon).", "Our DFT code, r²SCAN+rVV10 relaxation (9 atoms, 4×4×4 k-mesh, spin-polarised, 5 steps): 7 s on 16 vCPUs (AMD EPYC).", "Our DFT code, r²SCAN+rVV10 single point with band energies, 2 runs (18 atoms, 108 k-points, spin-polarised): 11 s (bands at 19 k-points) and 13 s (bands at 30 k-points) on 16 vCPUs (AMD EPYC).", "Our DFT code, r²SCAN+rVV10+SOC single point with band energies (18 atoms, 18 k-points, bands at 12 k-points): 2.0 min on 16 vCPUs (Intel Xeon).", "Together these used 51 vCPU-minutes."]}}